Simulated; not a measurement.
{"material": "monolayer SnSe on ZrC(100)", "family": "contacts to monolayer semiconductors", "design": {"channel": "SnSe", "contact": "ZrC", "face": null}, "system": "monolayer SnSe on ZrC(100)", "channel": "SnSe", "contact": "ZrC", "contact_structure": "rock salt", "contact_face": "(100)", "method": "One unstrained sheet on a slab of the contact, relaxed in r²SCAN+rVV10 by our DFT code, with 0.1 eV of Gaussian smearing, from a structure that the learned potential PET-MAD had chosen and relaxed. The free sheet's HSE06 band edges, with spin–orbit shifts from r²SCAN in VASP, are placed by the electrostatic potential at the sheet's innermost atoms. The values are the cells' weighted mean.", "check_against_measurements": {"summary": "Against published spectra of 18 monolayers on clean conductors (such as those of Bruix et al.), hole barriers were 0.20 eV off (root mean square, and 0.64 at worst), and the change from one channel to another 0.13 eV off, while three monolayer transistors' electron barriers (Xing et al. and Liu et al.) were 0.16 to 0.63 eV under the calculated ones. The change from one contact to another is much less sure: in those spectra it was 0.23 eV off, no better than predicting no change (0.20), and in devices, mostly of thicker flakes that were calculated as one sheet, it was 0.34 eV off against 0.42, a gain that rests on one laboratory's series, with only 5 of 14 large calculated changes measured at half their size or more. One more measured contact gave no result, as its relaxation didn't settle. A later comparison, with one spectrum each of MoSSe, WSSe, PtTe₂, phosphorene, arsenene and PbI₂ (such as that of Sakano et al.), was worse: their hole barriers were 0.38 eV off (0.73 for phosphorene), and a change of channel 0.41 eV, against 0.73 for predicting none. Beyond those, only the dichalcogenides of Mo and W, PtSe₂, InSe and GaSe were compared. The other properties, the metallic compounds and most of the other contacts weren't.", "properties": {"electron barrier": {"bar": "missed, with an error of 0.23 eV in a change of contact in spectra, against 0.20 for predicting no change, though it met the bar in devices and, over all the spectra, for a change of channel", "least_change_taken_as_resolved": "0.45 eV"}, "hole barrier": {"bar": "missed, with an error of 0.23 eV in a change of contact in spectra, against 0.20 for predicting no change, though it met the bar in devices and, over all the spectra, for a change of channel", "least_change_taken_as_resolved": "0.45 eV"}}, "failed": {"a barrier's change between two contacts, against spectra": "an error in a change of 0.23 eV, against a bar of 0.40 and 0.20 for predicting no change, though it beat that against devices"}}, "limits": "This is an ideal, clean and static contact to an undoped sheet, unlike a metal that is evaporated straight onto one. The free sheet's edges are moved rigidly, which leaves out the contact's screening of the gap and the mixing of their states. Barriers read from transistors can be far lower. Only pure Fe, Co and Ni have spin, and no charge density wave is looked for, though a contact's free top layer can relax into one. The sheet can shift one thin slab's work function by up to about 0.3 eV.", "caution": "Some of these results are doubtful; see the notes after them.", "definitions": "The electron barrier is the sheet's conduction edge less the Fermi level, and the hole barrier the Fermi level less its valence edge. The spacing is between the two facing planes of atoms. The work of separation parts the two without letting either relax.", "free_sheet": {"structure": "puckered", "lattice_A": [4.163, 4.5], "ionisation_energy_eV": 4.752, "electron_affinity_eV": 3.206}, "values": {"electron_barrier_eV": 0.954, "hole_barrier_eV": 0.591, "work_function_of_slab_underside_eV": 4.055, "vacuum_level_change_on_adding_sheet_eV": 0.321, "rigid_work_of_separation_J_per_m2": 0.839, "spacing_between_outer_planes_A": 2.923}, "cells": [{"contact_thickness": "4 planes", "contact_strains": [0.0375, -0.0204], "area_A2": 112.41, "weight": 0.5, "values": {"electron_barrier_eV": 0.885, "hole_barrier_eV": 0.66, "work_function_of_slab_underside_eV": 3.984, "vacuum_level_change_on_adding_sheet_eV": 0.322, "rigid_work_of_separation_J_per_m2": 0.842, "spacing_between_outer_planes_A": 2.92}, "largest_force_eV_per_A": 0.022, "structure_from_learned_potential": {"cell_A": [[8.326, 4.5, 0.0], [-8.326, 9.0, 0.0], [0.0, 0.0, 27.035]], "symbols": ["Sn", "Sn", "Se", "Se", "Sn", "Sn", "Se", "Se", "Sn", "Sn", "Se", "Se", "Sn", "Sn", "Se", "Se", "Sn", "Sn", "Se", "Se", "Sn", "Sn", "Se", "Se", "Zr", "Zr", "Zr", "Zr", "Zr", "Zr", "Zr", "Zr", "Zr", "Zr", "C", "C", "C", "C", "C", "C", "C", "C", "C", "C", "Zr", "Zr", "Zr", "Zr", "Zr", "Zr", "Zr", "Zr", "Zr", "Zr", "C", "C", "C", "C", "C", "C", "C", "C", "C", "C", "Zr", "Zr", "Zr", "Zr", "Zr", "Zr", "Zr", "Zr", "Zr", "Zr", "C", "C", "C", "C", "C", "C", "C", "C", "C", "C", "Zr", "Zr", "Zr", "Zr", "Zr", "Zr", "Zr", "Zr", "Zr", "Zr", "C", "C", "C", "C", "C", "C", "C", "C", "C", "C"], "positions_A": [[-5.062, 13.47, 16.483], [-2.873, 15.803, 19.651], [-4.852, 13.803, 19.799], [-2.858, 16.185, 16.889], [-4.872, 17.954, 16.842], [-2.618, 20.263, 19.726], [-4.826, 18.475, 19.506], [-2.564, 20.637, 16.977], [-0.586, 9.077, 16.927], [1.409, 11.257, 20.035], [-0.646, 9.416, 19.637], [1.346, 11.734, 17.397], [-0.827, 13.4, 16.944], [1.317, 16.062, 19.721], [-0.77, 14.01, 19.541], [1.389, 15.986, 16.967], [-0.644, 18.468, 16.513], [1.419, 20.093, 19.881], [-0.664, 18.344, 19.938], [1.419, 20.499, 17.056], [3.235, 13.789, 16.981], [5.469, 15.837, 19.811], [3.438, 13.976, 19.646], [5.526, 15.978, 17.092], [-5.01, 8.107, 13.935], [-2.552, 4.03, 13.938], [-1.726, 7.218, 13.978], [-0.816, 10.346, 13.945], [0.002, -0.006, 13.923], [0.852, 3.093, 13.994], [1.662, 6.361, 14.001], [2.501, 9.476, 13.925], [4.225, 2.22, 13.952], [5.06, 5.412, 13.94], [6.25, 3.393, 13.938], [0.403, 8.319, 13.962], [1.247, 11.477, 13.943], [2.091, 1.114, 13.949], [2.936, 4.266, 14.117], [3.715, 7.431, 13.95], [-3.755, 6.062, 13.935], [-2.908, 9.23, 13.947], [-1.219, 2.025, 13.93], [-0.452, 5.173, 14.145], [1.249, 11.476, 11.66], [3.747, 7.425, 11.66], [-3.747, 6.075, 11.66], [-2.914, 9.226, 11.66], [-2.082, 12.376, 11.66], [-1.249, 2.025, 11.66], [-0.416, 5.175, 11.66], [0.416, 8.326, 11.66], [2.082, 1.125, 11.66], [2.914, 4.275, 11.66], [4.163, 2.25, 11.7], [-1.665, 7.2, 11.7], [-0.833, 10.351, 11.7], [0.0, 0.0, 11.7], [0.833, 3.15, 11.7], [1.665, 6.3, 11.7], [2.498, 9.45, 11.7], [-4.996, 8.1, 11.7], [4.996, 5.4, 11.7], [-2.498, 4.05, 11.7], [-0.833, 10.351, 9.35], [1.665, 6.3, 9.35], [2.498, 9.45, 9.35], [-4.996, 8.1, 9.35], [-4.163, 11.251, 9.35], [4.996, 5.4, 9.35], [-2.498, 4.05, 9.35], [-1.665, 7.2, 9.35], [0.0, 0.0, 9.35], [0.833, 3.15, 9.35], [-6.245, 10.126, 9.316], [-3.747, 6.075, 9.316], [-2.914, 9.226, 9.316], [6.245, 3.375, 9.316], [-1.249, 2.025, 9.316], [-0.416, 5.175, 9.316], [0.416, 8.326, 9.316], [1.249, 11.476, 9.316], [2.914, 4.275, 9.316], [3.747, 7.425, 9.316], [-2.914, 9.226, 7.066], [-0.416, 5.175, 7.066], [0.416, 8.326, 7.066], [1.249, 11.476, 7.066], [-6.245, 10.126, 7.066], [2.914, 4.275, 7.066], [3.747, 7.425, 7.066], [-3.747, 6.075, 7.066], [-2.082, 12.376, 7.066], [-1.249, 2.025, 7.066], [0.0, 13.501, 7.0], [2.498, 9.45, 7.0], [-4.996, 8.1, 7.0], [-4.163, 11.251, 7.0], [4.996, 5.4, 7.0], [-2.498, 4.05, 7.0], [-1.665, 7.2, 7.0], [-0.833, 10.351, 7.0], [0.833, 3.15, 7.0], [1.665, 6.3, 7.0]]}, "structure_after_dft": {"cell_A": [[8.326, 4.5, 0.0], [-8.326, 9.0, 0.0], [0.0, 0.0, 27.035]], "symbols": ["Sn", "Sn", "Se", "Se", "Sn", "Sn", "Se", "Se", "Sn", "Sn", "Se", "Se", "Sn", "Sn", "Se", "Se", "Sn", "Sn", "Se", "Se", "Sn", "Sn", "Se", "Se", "Zr", "Zr", "Zr", "Zr", "Zr", "Zr", "Zr", "Zr", "Zr", "Zr", "C", "C", "C", "C", "C", "C", "C", "C", "C", "C", "Zr", "Zr", "Zr", "Zr", "Zr", "Zr", "Zr", "Zr", "Zr", "Zr", "C", "C", "C", "C", "C", "C", "C", "C", "C", "C", "Zr", "Zr", "Zr", "Zr", "Zr", "Zr", "Zr", "Zr", "Zr", "Zr", "C", "C", "C", "C", "C", "C", "C", "C", "C", "C", "Zr", "Zr", "Zr", "Zr", "Zr", "Zr", "Zr", "Zr", "Zr", "Zr", "C", "C", "C", "C", "C", "C", "C", "C", "C", "C"], "positions_A": [[-4.49, 13.686, 16.905], [-2.43, 16.192, 19.694], [-4.522, 14.062, 19.602], [-2.524, 16.534, 16.947], [-4.634, 18.233, 16.925], [-2.379, 20.422, 19.849], [-4.537, 18.628, 19.628], [-2.396, 20.815, 17.062], [-0.294, 9.161, 16.925], [1.711, 11.407, 20.084], [-0.312, 9.517, 19.659], [1.725, 11.894, 17.44], [-0.416, 13.545, 17.02], [1.667, 16.211, 19.714], [-0.423, 14.274, 19.548], [1.769, 16.403, 16.964], [-0.422, 18.526, 16.558], [1.655, 20.322, 19.871], [-0.419, 18.527, 19.999], [1.678, 20.674, 17.093], [3.741, 13.821, 17.05], [5.886, 15.898, 20.013], [3.753, 14.169, 19.697], [5.871, 16.2, 17.336], [-5.018, 8.107, 13.949], [-2.519, 4.014, 13.97], [-1.722, 7.226, 13.993], [-0.826, 10.355, 13.958], [-0.01, 0.01, 13.935], [0.884, 3.111, 13.989], [1.688, 6.341, 13.991], [2.503, 9.466, 13.939], [4.184, 2.238, 13.954], [5.002, 5.396, 13.961], [6.237, 3.386, 13.965], [0.406, 8.33, 13.985], [1.25, 11.474, 13.969], [2.082, 1.11, 13.958], [2.926, 4.27, 13.981], [3.734, 7.436, 13.978], [-3.76, 6.077, 13.971], [-2.902, 9.227, 13.97], [-1.234, 2.007, 13.944], [-0.424, 5.157, 14.194], [1.249, 11.476, 11.674], [3.747, 7.425, 11.674], [-3.747, 6.075, 11.674], [-2.914, 9.226, 11.674], [-2.082, 12.376, 11.674], [-1.249, 2.025, 11.674], [-0.416, 5.175, 11.674], [0.416, 8.326, 11.674], [2.082, 1.125, 11.674], [2.914, 4.275, 11.674], [4.163, 2.25, 11.696], [-1.665, 7.2, 11.696], [-0.833, 10.351, 11.696], [0.0, 0.0, 11.696], [0.833, 3.15, 11.696], [1.665, 6.3, 11.696], [2.498, 9.45, 11.696], [-4.996, 8.1, 11.696], [4.996, 5.4, 11.696], [-2.498, 4.05, 11.696], [-0.833, 10.351, 9.355], [1.665, 6.3, 9.355], [2.498, 9.45, 9.355], [-4.996, 8.1, 9.355], [-4.163, 11.251, 9.355], [4.996, 5.4, 9.355], [-2.498, 4.05, 9.355], [-1.665, 7.2, 9.355], [0.0, 0.0, 9.355], [0.833, 3.15, 9.355], [-6.245, 10.126, 9.328], [-3.747, 6.075, 9.328], [-2.914, 9.226, 9.328], [6.245, 3.375, 9.328], [-1.249, 2.025, 9.328], [-0.416, 5.175, 9.328], [0.416, 8.326, 9.328], [1.249, 11.476, 9.328], [2.914, 4.275, 9.328], [3.747, 7.425, 9.328], [-2.914, 9.226, 7.085], [-0.416, 5.175, 7.085], [0.416, 8.326, 7.085], [1.249, 11.476, 7.085], [-6.245, 10.126, 7.085], [2.914, 4.275, 7.085], [3.747, 7.425, 7.085], [-3.747, 6.075, 7.085], [-2.082, 12.376, 7.085], [-1.249, 2.025, 7.085], [0.0, 13.501, 7.034], [2.498, 9.45, 7.034], [-4.996, 8.1, 7.034], [-4.163, 11.251, 7.034], [4.996, 5.4, 7.034], [-2.498, 4.05, 7.034], [-1.665, 7.2, 7.034], [-0.833, 10.351, 7.034], [0.833, 3.15, 7.034], [1.665, 6.3, 7.034]]}}, {"contact_thickness": "5 planes", "contact_strains": [0.0375, -0.0204], "area_A2": 112.41, "weight": 0.5, "values": {"electron_barrier_eV": 1.024, "hole_barrier_eV": 0.521, "work_function_of_slab_underside_eV": 4.125, "vacuum_level_change_on_adding_sheet_eV": 0.32, "rigid_work_of_separation_J_per_m2": 0.836, "spacing_between_outer_planes_A": 2.926}, "largest_force_eV_per_A": 0.017, "structure_from_learned_potential": {"cell_A": [[8.326, 4.5, 0.0], [-8.326, 9.0, 0.0], [0.0, 0.0, 29.383]], "symbols": ["Sn", "Sn", "Se", "Se", "Sn", "Sn", "Se", "Se", "Sn", "Sn", "Se", "Se", "Sn", "Sn", "Se", "Se", "Sn", "Sn", "Se", "Se", "Sn", "Sn", "Se", "Se", "Zr", "Zr", "Zr", "Zr", "Zr", "Zr", "Zr", "Zr", "Zr", "Zr", "C", "C", "C", "C", "C", "C", "C", "C", "C", "C", "Zr", "Zr", "Zr", "Zr", "Zr", "Zr", "Zr", "Zr", "Zr", "Zr", "C", "C", "C", "C", "C", "C", "C", "C", "C", "C", "Zr", "Zr", "Zr", "Zr", "Zr", "Zr", "Zr", "Zr", "Zr", "Zr", "C", "C", "C", "C", "C", "C", "C", "C", "C", "C", "Zr", "Zr", "Zr", "Zr", "Zr", "Zr", "Zr", "Zr", "Zr", "Zr", "C", "C", "C", "C", "C", "C", "C", "C", "C", "C", "Zr", "Zr", "Zr", "Zr", "Zr", "Zr", "Zr", "Zr", "Zr", "Zr", "C", "C", "C", "C", "C", "C", "C", "C", "C", "C"], "positions_A": [[-5.102, 9.309, 19.332], [-2.871, 11.358, 22.163], [-4.893, 9.493, 22.0], [-2.82, 11.519, 19.446], [-5.054, 13.491, 18.842], [-2.88, 15.854, 22.022], [-4.852, 13.849, 22.152], [-2.844, 16.256, 19.264], [-0.641, 4.986, 18.878], [1.419, 6.634, 22.239], [-0.659, 4.878, 22.304], [1.426, 7.04, 19.419], [-0.581, 9.086, 19.274], [1.387, 11.305, 22.383], [-0.658, 9.45, 21.982], [1.32, 11.775, 19.743], [-0.853, 13.447, 19.3], [1.302, 16.1, 22.079], [-0.782, 14.057, 21.9], [1.395, 16.018, 19.324], [3.458, 9.011, 19.208], [5.706, 11.302, 22.085], [3.486, 9.527, 21.869], [5.763, 11.647, 19.335], [-5.01, 8.106, 16.286], [-2.552, 4.03, 16.293], [-1.726, 7.219, 16.329], [-0.816, 10.347, 16.296], [0.002, -0.007, 16.276], [0.85, 3.094, 16.346], [1.664, 6.362, 16.349], [2.5, 9.475, 16.277], [4.223, 2.22, 16.305], [5.058, 5.411, 16.287], [6.251, 3.393, 16.296], [0.402, 8.319, 16.32], [1.247, 11.476, 16.3], [2.09, 1.113, 16.308], [2.936, 4.265, 16.476], [3.716, 7.431, 16.308], [-3.754, 6.061, 16.293], [-2.909, 9.23, 16.304], [-1.222, 2.026, 16.287], [-0.453, 5.172, 16.509], [1.249, 11.476, 14.012], [3.747, 7.425, 14.012], [-3.747, 6.075, 14.012], [-2.914, 9.226, 14.012], [-2.082, 12.376, 14.012], [-1.249, 2.025, 14.012], [-0.416, 5.175, 14.012], [0.416, 8.326, 14.012], [2.082, 1.125, 14.012], [2.914, 4.275, 14.012], [4.163, 2.25, 14.055], [-1.665, 7.2, 14.055], [-0.833, 10.351, 14.055], [0.0, 0.0, 14.055], [0.833, 3.15, 14.055], [1.665, 6.3, 14.055], [2.498, 9.45, 14.055], [-4.996, 8.1, 14.055], [4.996, 5.4, 14.055], [-2.498, 4.05, 14.055], [-0.833, 10.351, 11.678], [1.665, 6.3, 11.678], [2.498, 9.45, 11.678], [-4.996, 8.1, 11.678], [-4.163, 11.251, 11.678], [4.996, 5.4, 11.678], [-2.498, 4.05, 11.678], [-1.665, 7.2, 11.678], [0.0, 0.0, 11.678], [0.833, 3.15, 11.678], [-6.245, 10.126, 11.679], [-3.747, 6.075, 11.679], [-2.914, 9.226, 11.679], [6.245, 3.375, 11.679], [-1.249, 2.025, 11.679], [-0.416, 5.175, 11.679], [0.416, 8.326, 11.679], [1.249, 11.476, 11.679], [2.914, 4.275, 11.679], [3.747, 7.425, 11.679], [-2.914, 9.226, 9.357], [-0.416, 5.175, 9.357], [0.416, 8.326, 9.357], [1.249, 11.476, 9.357], [-6.245, 10.126, 9.357], [2.914, 4.275, 9.357], [3.747, 7.425, 9.357], [-3.747, 6.075, 9.357], [-2.082, 12.376, 9.357], [-1.249, 2.025, 9.357], [0.0, 13.501, 9.325], [2.498, 9.45, 9.325], [-4.996, 8.1, 9.325], [-4.163, 11.251, 9.325], [4.996, 5.4, 9.325], [-2.498, 4.05, 9.325], [-1.665, 7.2, 9.325], [-0.833, 10.351, 9.325], [0.833, 3.15, 9.325], [1.665, 6.3, 9.325], [-4.996, 8.1, 7.072], [-2.498, 4.05, 7.072], [-1.665, 7.2, 7.072], [-0.833, 10.351, 7.072], [0.0, 13.501, 7.072], [0.833, 3.15, 7.072], [1.665, 6.3, 7.072], [2.498, 9.45, 7.072], [-4.163, 11.251, 7.072], [4.996, 5.4, 7.072], [-2.082, 12.376, 7.0], [0.416, 8.326, 7.0], [1.249, 11.476, 7.0], [-6.245, 10.126, 7.0], [2.914, 4.275, 7.0], [3.747, 7.425, 7.0], [-3.747, 6.075, 7.0], [-2.914, 9.226, 7.0], [-1.249, 2.025, 7.0], [-0.416, 5.175, 7.0]]}, "structure_after_dft": {"cell_A": [[8.326, 4.5, 0.0], [-8.326, 9.0, 0.0], [0.0, 0.0, 29.383]], "symbols": ["Sn", "Sn", "Se", "Se", "Sn", "Sn", "Se", "Se", "Sn", "Sn", "Se", "Se", "Sn", "Sn", "Se", "Se", "Sn", "Sn", "Se", "Se", "Sn", "Sn", "Se", "Se", "Zr", "Zr", "Zr", "Zr", "Zr", "Zr", "Zr", "Zr", "Zr", "Zr", "C", "C", "C", "C", "C", "C", "C", "C", "C", "C", "Zr", "Zr", "Zr", "Zr", "Zr", "Zr", "Zr", "Zr", "Zr", "Zr", "C", "C", "C", "C", "C", "C", "C", "C", "C", "C", "Zr", "Zr", "Zr", "Zr", "Zr", "Zr", "Zr", "Zr", "Zr", "Zr", "C", "C", "C", "C", "C", "C", "C", "C", "C", "C", "Zr", "Zr", "Zr", "Zr", "Zr", "Zr", "Zr", "Zr", "Zr", "Zr", "C", "C", "C", "C", "C", "C", "C", "C", "C", "C", "Zr", "Zr", "Zr", "Zr", "Zr", "Zr", "Zr", "Zr", "Zr", "Zr", "C", "C", "C", "C", "C", "C", "C", "C", "C", "C"], "positions_A": [[-4.593, 9.309, 19.404], [-2.451, 11.39, 22.37], [-4.584, 9.662, 22.051], [-2.465, 11.689, 19.693], [-4.493, 13.678, 19.264], [-2.442, 16.178, 22.045], [-4.526, 14.056, 21.965], [-2.53, 16.523, 19.298], [-0.426, 5.015, 18.919], [1.646, 6.816, 22.226], [-0.423, 5.019, 22.348], [1.671, 7.166, 19.446], [-0.305, 9.157, 19.282], [1.704, 11.392, 22.444], [-0.321, 9.506, 22.016], [1.718, 11.881, 19.801], [-0.421, 13.528, 19.37], [1.656, 16.195, 22.068], [-0.431, 14.264, 21.899], [1.767, 16.393, 19.319], [3.683, 9.218, 19.275], [5.941, 11.409, 22.204], [3.783, 9.615, 21.978], [5.925, 11.808, 19.42], [-5.017, 8.108, 16.296], [-2.519, 4.015, 16.317], [-1.719, 7.223, 16.34], [-0.826, 10.354, 16.305], [-0.009, 0.01, 16.283], [0.881, 3.113, 16.336], [1.686, 6.34, 16.336], [2.503, 9.466, 16.288], [4.184, 2.237, 16.3], [5.0, 5.396, 16.31], [6.237, 3.387, 16.318], [0.406, 8.331, 16.335], [1.251, 11.473, 16.32], [2.082, 1.11, 16.308], [2.928, 4.27, 16.331], [3.734, 7.435, 16.328], [-3.76, 6.077, 16.32], [-2.902, 9.228, 16.321], [-1.23, 2.007, 16.294], [-0.423, 5.158, 16.54], [1.249, 11.476, 14.021], [3.747, 7.425, 14.021], [-3.747, 6.075, 14.021], [-2.914, 9.226, 14.021], [-2.082, 12.376, 14.021], [-1.249, 2.025, 14.021], [-0.416, 5.175, 14.021], [0.416, 8.326, 14.021], [2.082, 1.125, 14.021], [2.914, 4.275, 14.021], [4.163, 2.25, 14.049], [-1.665, 7.2, 14.049], [-0.833, 10.351, 14.049], [0.0, 0.0, 14.049], [0.833, 3.15, 14.049], [1.665, 6.3, 14.049], [2.498, 9.45, 14.049], [-4.996, 8.1, 14.049], [4.996, 5.4, 14.049], [-2.498, 4.05, 14.049], [-0.833, 10.351, 11.691], [1.665, 6.3, 11.691], [2.498, 9.45, 11.691], [-4.996, 8.1, 11.691], [-4.163, 11.251, 11.691], [4.996, 5.4, 11.691], [-2.498, 4.05, 11.691], [-1.665, 7.2, 11.691], [0.0, 0.0, 11.691], [0.833, 3.15, 11.691], [-6.245, 10.126, 11.686], [-3.747, 6.075, 11.686], [-2.914, 9.226, 11.686], [6.245, 3.375, 11.686], [-1.249, 2.025, 11.686], [-0.416, 5.175, 11.686], [0.416, 8.326, 11.686], [1.249, 11.476, 11.686], [2.914, 4.275, 11.686], [3.747, 7.425, 11.686], [-2.914, 9.226, 9.36], [-0.416, 5.175, 9.36], [0.416, 8.326, 9.36], [1.249, 11.476, 9.36], [-6.245, 10.126, 9.36], [2.914, 4.275, 9.36], [3.747, 7.425, 9.36], [-3.747, 6.075, 9.36], [-2.082, 12.376, 9.36], [-1.249, 2.025, 9.36], [0.0, 13.501, 9.328], [2.498, 9.45, 9.328], [-4.996, 8.1, 9.328], [-4.163, 11.251, 9.328], [4.996, 5.4, 9.328], [-2.498, 4.05, 9.328], [-1.665, 7.2, 9.328], [-0.833, 10.351, 9.328], [0.833, 3.15, 9.328], [1.665, 6.3, 9.328], [-4.996, 8.1, 7.088], [-2.498, 4.05, 7.088], [-1.665, 7.2, 7.088], [-0.833, 10.351, 7.088], [0.0, 13.501, 7.088], [0.833, 3.15, 7.088], [1.665, 6.3, 7.088], [2.498, 9.45, 7.088], [-4.163, 11.251, 7.088], [4.996, 5.4, 7.088], [-2.082, 12.376, 7.032], [0.416, 8.326, 7.032], [1.249, 11.476, 7.032], [-6.245, 10.126, 7.032], [2.914, 4.275, 7.032], [3.747, 7.425, 7.032], [-3.747, 6.075, 7.032], [-2.914, 9.226, 7.032], [-1.249, 2.025, 7.032], [-0.416, 5.175, 7.032]]}}], "notes_on_the_results": {"notes": ["a bond in the sheet has changed by over 10%, so the barriers only say where the free sheet's edges would lie"]}, "run_times": ["starting structure from the learned potential PET-MAD, 2 runs (104 to 124 atoms): 81 to 120 s each on 16 vCPUs (AMD EPYC).", "r²SCAN+rVV10 relaxation in our DFT code, 2 runs (104 to 124 atoms): 833 to 1,069 s each on 60 vCPUs (AMD EPYC, Intel Xeon).", "r²SCAN+rVV10 single point in our DFT code, 2 runs (104 to 124 atoms): 162 to 188 s each on 60 vCPUs (AMD EPYC, Intel Xeon).", "r²SCAN+rVV10 single points on the whole and its two parts in our DFT code, 2 runs (104 to 124 atoms): 203 to 562 s each on 60 vCPUs (AMD EPYC, Intel Xeon)."]}